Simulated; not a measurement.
{"formula": "Ba2CuAgSb2", "space_group": "P-6m2", "property": "relaxed structure and formation energy", "method": {"name": "r²SCAN+rVV10", "program": "dft"}, "notes": ["A learned potential took the relaxation's first steps, and DFT finished it. No distortion of lower symmetry was looked for, except any that an order of spins or orbitals brings, so the crystal may be unstable against one.", "The hull is built from a list of measured and predicted phases of these elements, in the same method. Most of those were relaxed by a learned potential and then loosely by DFT, which in a few left the potential's cell as it was.", "In our tests the cohesive energies of 22 transition metals missed by 0.4 eV per atom on average, and a compound carries its elements' errors in proportion.", "A label such as Sb1 counts that element's sites, in the structure's order.", "The formation energy is relative to bcc Ba, fcc Cu, fcc Ag and rhombohedral Sb.", "Our list of phases has no other structure of this formula, so none was compared.", "With spin–orbit coupling a gap in r²SCAN+rVV10 is usually too narrow, so it needn't be nearer the real one than the gap without."], "caution": "Some of these results are doubtful; see the notes after them.", "values": {"formation_energy_eV_per_atom": -0.864, "energy_above_hull_meV_per_atom": 18, "cohesive_energy_eV_per_atom": 3.75, "band_gap_eV": 0.16, "gap_is_direct": false, "least_direct_gap_eV": 0.65, "density_g_per_cm3": 6.35, "volume_Å3_per_atom": 30.05, "magnetic_order": "none", "formation_energy_with_spin_orbit_eV_per_atom": -0.864, "band_gap_with_spin_orbit_eV": 0.0, "states_at_fermi_level_with_spin_orbit_per_eV_per_atom": 0.017, "dimensions_of_bonding": 3, "is_polar": false, "nearest_neighbours_Å": {"Ag–Sb": 2.73, "Cu–Sb": 2.73, "Ba–Cu": 3.58}, "neighbours": {"Ba": "3 Cu at 3.58 Å, 6 Sb (3 at 3.58 and 3 at 3.60 Å) and 3 Ag at 3.60 Å", "Cu": "3 Sb at 2.73 Å and 6 Ba at 3.58 Å", "Ag": "3 Sb at 2.73 Å and 6 Ba at 3.60 Å", "Sb1": "3 Ag at 2.73 Å and 6 Ba at 3.60 Å", "Sb2": "3 Cu at 2.73 Å and 6 Ba at 3.58 Å"}, "lowest_mixture_of_other_formulas": [{"formula": "BaAgSb", "space_group": "P6_3/mmc", "share_of_atoms": 0.5, "formation_energy_eV_per_atom": -0.925, "structure_is_from": "the Materials Project"}, {"formula": "BaCuSb", "space_group": "P6_3/mmc", "share_of_atoms": 0.5, "formation_energy_eV_per_atom": -0.837, "structure_is_from": "the Materials Project"}], "energy_above_that_mixture_meV_per_atom": 18}, "structure": {"cell": {"a": 4.724, "c": 9.33}, "sites": [["Ba", "2g", 0, 0, 0.2481], ["Cu", "1c", "1/3", "2/3", 0], ["Ag", "1f", "2/3", "1/3", 0.5], ["Sb", "1d", "1/3", "2/3", 0.5], ["Sb", "1e", "2/3", "1/3", 0]], "relaxed_in": "r²SCAN+rVV10", "before_relaxation": {"source": "a calculated one from the Open Quantum Materials Database", "space_group": "P-6m2", "cell": {"a": 4.783, "c": 9.488}, "sites": [["Ba", "2g", 0, 0, 0.2482], ["Cu", "1c", "1/3", "2/3", 0], ["Ag", "1f", "2/3", "1/3", 0.5], ["Sb", "1d", "1/3", "2/3", 0.5], ["Sb", "1e", "2/3", "1/3", 0]]}}, "notes_on_the_results": {"notes": ["The values with spin–orbit coupling rest on a further run, with no atom moved. All the others leave it out. The states at the Fermi level that it has with the coupling are averaged over about 0.1 eV, and the mesh of k-points doesn't resolve so few.", "With a gap as narrow as this crystal's, r²SCAN+rVV10 can put the wrong valley lowest, as it does in Ge.", "No moments survive from a start with parallel spins.", "The band gap is indirect, from Γ to M. The least direct gap lies at Γ.", "With spin–orbit coupling it has no gap, as the valence and conduction bands touch.", "In r²SCAN+rVV10, a gap as narrow as this crystal's is often half the real one, or less."], "on_the_method": {"known_error": "On compounds with a large volume per atom in our tests, it missed measured formation enthalpies by 0.06 eV per atom and volumes by 1.7% on average. Its competing phases and elements may have used any of our builds. Put on one zero, their energies agreed within 0.13 meV per atom in nine of ten, but about one magnetic run in fifty ended in another state."}}, "run_times": {"relaxation_and_ground_state": ["The learned potential PET-MAD, first guess at the structure, which DFT may not use (6 atoms): 17 s on 4 vCPUs (AMD EPYC).", "r²SCAN+rVV10 single point, 5 runs (6 atoms): from 6 s (81 k-points, light settings) to 11 s (256 k-points) on 4 vCPUs (AMD EPYC), summing to 40 s.", "r²SCAN+rVV10 relaxation (6 atoms, 108 k-points, 5 steps): 13 s on 4 vCPUs (AMD EPYC).", "r²SCAN+rVV10 single point with band energies, 2 runs (6 atoms, 196 k-points): 9 s (bands at 8 k-points) and 20 s (bands at 76 k-points) on 4 vCPUs (AMD EPYC).", "r²SCAN+rVV10+SOC single point with band energies (6 atoms, 81 k-points, bands at 10 k-points): 17 s on 4 vCPUs (AMD EPYC).", "r²SCAN+rVV10+SOC single point with density of states (6 atoms, 144 k-points, 1,152-point k-mesh for the density of states): 53 s on 16 vCPUs (AMD EPYC).", "Together these used 22 vCPU-minutes."]}}